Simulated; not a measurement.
{"formula": "LaAuZnIn", "space_group": "F-43m", "property": "optical response and colour of a metal", "method": {"name": "r²SCAN", "program": "dft", "known_error": "In our tests on 21 metals, its reflectance near 633 nm missed the measured one by 4 percentage points in the median, but by 19 to 28 in copper, TiN and AuAl₂, and in an earlier test by 38 in VN."}, "notes": ["The spectrum is that of independent particles, without local fields or spin–orbit coupling. The free electrons' damping isn't calculated, but taken as 0.1 eV. The transitions between bands are smeared by 0.1 eV, and their lifetimes, which would smooth peaks and dips, are left out.", "A reflectance is a flat surface's at normal incidence, and the colour is that of its mirror reflection in daylight. They and ε are means over polarisations. The film is free-standing and has that mean ε, and the sunlight is AM1.5G. The sphere is far smaller than the wavelength, and a value for a range is a mean over photon energy. The dip is the lowest clear local minimum from 390 to 750 nm, and its place is only rough.", "r²SCAN puts the filled d bands of Au too high, so any transitions from them begin too low, in a true metal by some tenths of an eV. r²SCAN misplaces the f levels of La, so the transitions from or to them are unreliable.", "The lowest plasmon is taken as the first energy at which ε₁ rises through zero with an ε₂ under 2, or under 5 if that zero is sharp. The strongest peak of energy loss can lie far higher. Over 8 eV ε₁ often grazes zero, so the plasmon can be many eV wide, and another zero could have counted. Its energy hasn't been tested against measurement."], "values": {"unscreened_plasma_energy_of_free_electrons_eV": 6.07, "lowest_plasmon_eV": 12.36, "interband_onset_eV": null, "reflectance_percent": {"450 nm": 45, "550 nm": 64, "633 nm": 71, "650 nm": 73}, "permittivity_at_633_nm": {"ε1": -13, "ε2": 13}, "dip_in_reflectance": {"wavelength_nm": 420, "reflectance_percent": 41}, "interband_ε2": {"0.5 eV": 22, "0.75 eV": 30, "1 eV": 36, "1.25 eV": 45, "1.5 eV": 33, "2 eV": 12, "3 eV": 9.3, "5 eV": 6.6}, "plasmonic_quality_−ε1/ε2_at_633_nm": 1.0, "colour_CIELAB": {"L*": 84, "a*": 0, "b*": 17, "C*": 17}, "sunlight_absorbed_by_an_opaque_piece_percent": 33, "daylight_through_a_10_nm_film_percent": 35, "absorption_of_a_small_sphere_in_water_um2_per_um3": {"400 to 700 nm": 24, "700 to 1350 nm": 3.3}, "mean_interband_ε2_from_800_to_2500_nm": 35}, "structure": {"cell": {"a": 7.13}, "sites": [["La", "4a", 0, 0, 0], ["Au", "4c", 0.25, 0.25, 0.25], ["Zn", "4d", 0.75, 0.75, 0.75], ["In", "4b", 0.5, 0.5, 0.5]], "relaxed_in": "r²SCAN", "starting_structure": "a calculated one from the Alexandria database"}, "ground_state": {"method": "r²SCAN", "program": "dft", "energy_above_hull_meV_per_atom": 88, "magnetic_order": "none"}, "notes_on_the_results": {"notes": ["The mean ε₁ first rises through zero at 3.02 eV, but with an ε₂ of 9.6 that is too damped to count as a plasmon. The lowest zero that is sharp, or has little loss, is the plasmon at 12.36 eV.", "Up to 8 eV, the mean ε₂ of the transitions between bands has local peaks of 46 at 1.3 eV, 12 at 3.5 eV and 5.7 at 7.2 eV. It is already over 1 at 0.3 eV, the lowest energy that is looked at, so no onset is given. A clear window, in which it stays under 1 just above the plasmon, is looked for only where the plasmon lies under 5 eV.", "Between 0.5 and 5 eV, a small sphere of it in water absorbs with its most prominent peak at 2.73 eV, where its cross-section for each volume is 34 μm² per μm³ and ε is −2.2 + 8.4i. By 5 eV that cross-section has risen further, to 77. The sphere's plasmon needs ε₁ near −3.5 and a small ε₂."]}, "run_times": {"this_property": ["r²SCAN single point with independent-particle optics (4 atoms, 9×9×9 k-mesh, 67 bands, k·p interpolation between the k-points): 23 s on 4 vCPUs (AMD EPYC)."]}}